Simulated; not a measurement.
{"formula": "BaRh2Ga9", "space_group": "P6/mmm", "property": "orbital make-up of the electronic states", "method": {"name": "r²SCAN, with Löwdin's projections of the states", "program": "our DFT code", "known_error": "In our tests on 61 crystals, our DFT code and VASP agreed within 0.05 eV on a centre and 1 point on a share nine times in ten, but another choice of orbitals often changes a share by 10 to 60% of itself, and typically moves a centre by 0.1 eV, or by 0.3 for an early metal's d and 0.7 for a metal's p."}, "notes": ["Our DFT code projects the states on free atoms' orbitals, made orthogonal by Löwdin's method, and our own script averages over energy, so counts and shares are approximate.", "A shell's centre is the mean energy of the middle 80% of its filled states, over all its element's atoms, and its marks are the means around their 10% and 90% points. Its count includes its share of the bonds, so a formally empty shell has one too.", "Energies are from the Fermi level, and states are counted down to −12 eV, or −17 for Ba 5p, Ga 4s and Ga 4p. A shell may have gaps between its marks, so its centre is a mean and needn't be a level. Weight in a distant band can pull a mark far out, and the centre too.", "Densities of states are of both spins, and are converged to about 5%, except beside narrow peaks and in dips. Those at the Fermi level are averaged over about 0.1 eV, so beside a steep edge they take in its tail.", "The rest of the states lies in shells that aren't named, such as most elements' outer s, or in no orbital, as between the atoms. Most metals' empty p shells aren't projected on, so their neighbours' counts and shares take in part of that weight.", "The empty d shell of Ba is projected on for the shares, and not for the counts.", "The d shell of Ba is wide enough to take in part of the neighbours' states, so its weight at the Fermi level can be too high.", "These states are calculated without spin–orbit coupling, which would split Ba 5p."], "structure": {"cell": {"a": 8.087, "c": 4.009}, "sites": [["Ba", "1a", 0, 0, 0], ["Rh", "2c", "1/3", "2/3", 0], ["Ga", "3f", 0.5, 0, 0], ["Ga", "6m", 0.2068, 0.4136, 0.5]], "relaxed_in": "r²SCAN", "starting_structure": "a calculated one from the Alexandria database"}, "values": {"filled_shells": {"Ba 5p": {"electrons_per_atom": 5.9, "centre_eV": -14.25, "lower_mark_eV": -14.5, "upper_mark_eV": -13.4}, "Rh 4d": {"electrons_per_atom": 8.3, "centre_eV": -3.66, "lower_mark_eV": -5.7, "upper_mark_eV": -1.7}, "Ga 4s": {"electrons_per_atom": 1.1, "centre_eV": -6.55, "lower_mark_eV": -9.9, "upper_mark_eV": -2.6}, "Ga 4p": {"electrons_per_atom": 2.1, "centre_eV": -3.8, "lower_mark_eV": -8.8, "upper_mark_eV": -0.9}}, "states_at_the_fermi_level_per_eV_per_atom": 0.15, "mean_states_per_eV_per_atom_in_ranges_from_the_fermi_level": {"−1.5 to 0 eV": 0.33, "−0.3 to 0 eV": 0.17, "0 to 0.3 eV": 0.13, "0 to 1.5 eV": 0.33}, "shares_at_the_fermi_level_percent": {"Ga 4p": 61, "Rh 4d": 14, "Ga 4s": 11, "Ba 5d": 10, "the rest": 3}, "states_at_the_fermi_level_per_eV_per_atom_of_its_element": {"Ba 5d": 0.18, "Rh 4d": 0.13, "Ga 4s": 0.021, "Ga 4p": 0.12}}, "ground_state": {"method": "r²SCAN", "program": "our DFT code", "energy_above_hull_meV_per_atom": 17, "magnetic_order": "none"}, "notes_on_the_results": {"notes": ["Within 1.5 eV of the Fermi level the density of states, per eV and atom and averaged over about 0.1 eV, is highest (0.54) at +1.10 eV. Within 1.5 eV of the Fermi level it is lowest (0.13) at +0.20 eV."]}, "run_times": {"this_property": ["Our DFT code, r²SCAN single point with density of states, 2 runs (12 atoms, 225 k-points, 1,600-point k-mesh for the density of states): 18 to 19 s each on 16 vCPUs (AMD EPYC).", "Of these, the runs added for the analysis of the shells (methods run: r²SCAN) used 5.1 vCPU-minutes.", "Of these, the runs added for the analysis of the Fermi level (methods run: r²SCAN) used 4.8 vCPU-minutes.", "A calculation may also rest on runs that weren't added for it."]}}